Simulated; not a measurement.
{"formula": "Rb2BaCdBi2", "space_group": "Pmc2_1", "property": "Bader charges", "method": {"name": "r²SCAN+rVV10, with Bader's analysis of the density", "program": "our DFT code", "known_error": "In our tests on over 100 crystals, our DFT code's and VASP's mean charges of an element differed by 0.01 e in the median, and by about 0.3 e at most, in perchlorates, where our DFT code's match a calculation with all the electrons."}, "notes": ["Sites are numbered by element in the order of the structure's list, and are given only where an element's atoms differ by 0.05 e or more.", "A Bader charge is not an oxidation state: in a salt it's usually smaller, and in an alloy it also counts how the atoms share the space.", "Our own script averages the atoms' charges, and gives any maximum of the density on a bond between two like atoms of a non-metal or metalloid to those atoms.", "The values leave out spin–orbit coupling.", "The remaining notes are on the crystal's structure and ground state.", "Without spin–orbit coupling, the gap in r²SCAN+rVV10 of a compound of Pb, Bi or Po can be far wider than the real one, as it is in PbTe and Bi₂Te₃."], "structure": {"cell": {"a": 5.21, "b": 10.326, "c": 8.655}, "sites": [["Rb", "2a", 0, 0.1594, 0], ["Rb", "2b", 0.5, 0.0759, 0.3176], ["Ba", "2a", 0, 0.4566, 0.3364], ["Cd", "2b", 0.5, 0.3279, 0.6833], ["Bi", "2a", 0, 0.1899, 0.5936], ["Bi", "2b", 0.5, 0.3907, 0.0497]], "relaxed_in": "r²SCAN+rVV10", "starting_structure": "a calculated one, made by putting other elements into a structure from the Materials Project or the Crystallography Open Database and relaxing it with the learned potential PET-OMat"}, "values": {"mean_charges_e": {"Rb": 0.69, "Ba": 1.26, "Cd": 0.07, "Bi": -1.35}, "charges_of_unlike_sites_e": {"Bi1": -1.32, "Bi2": -1.38}, "mean_basin_volumes_Å3": {"Rb": 31.4, "Ba": 30.7, "Cd": 29.7, "Bi": 54.8}}, "ground_state": {"method": "r²SCAN+rVV10", "program": "our DFT code", "energy_above_hull_meV_per_atom": 0, "magnetic_order": "none"}, "run_times": {"this_property": ["Our DFT code, r²SCAN+rVV10 single point with Bader charges (12 atoms, 200 k-points): 23 s on 16 vCPUs (AMD EPYC)."]}}